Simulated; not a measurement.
{"formula": "MnFeCoSi", "space_group": "F-43m", "property": "optical response and colour of a metal", "method": {"name": "r²SCAN", "program": "dft", "known_error": "In our tests on 21 metals, its reflectance near 633 nm missed the measured one by 4 percentage points in the median, but by 19 to 28 in copper, TiN and AuAl₂, and in an earlier test by 38 in VN."}, "notes": ["The spectrum is that of independent particles, without local fields or spin–orbit coupling. The free electrons' damping isn't calculated, but taken as 0.1 eV. The transitions between bands are smeared by 0.1 eV, and their lifetimes, which would smooth peaks and dips, are left out.", "A reflectance is a flat surface's at normal incidence, and the colour is that of its mirror reflection in daylight. They and ε are means over polarisations. The film is free-standing and has that mean ε, and the sunlight is AM1.5G. The sphere is far smaller than the wavelength, and a value for a range is a mean over photon energy. The dip is the lowest clear local minimum from 390 to 750 nm, and its place is only rough.", "These are the figures of the magnetic order that is given, and can change much with that order. The plasma energy and colour can be far off if the moments are false.", "The lowest plasmon is taken as the first energy at which ε₁ rises through zero with an ε₂ under 2, or under 5 if that zero is sharp. The strongest peak of energy loss can lie far higher. Over 8 eV ε₁ often grazes zero, so the plasmon can be many eV wide, and another zero could have counted. Its energy hasn't been tested against measurement.", "The remaining notes are on the crystal's structure and ground state.", "A crystal with this formula and space group has been made, but this one began from another, predicted structure, and needn't have the same arrangement of atoms.", "r²SCAN puts the magnetic metals Cr, Fe and Co too low in energy beside many of their compounds, so one that has been made can seem unstable, most of all where that element is among its competing phases.", "r²SCAN can give a metal moments that are too large, or that the real one lacks, and can choose the wrong order."], "caution": "The crystal's structure or ground state is in some doubt; see the notes after the results.", "structure": {"cell": {"a": 5.645}, "sites": [["Mn", "4a", 0, 0, 0], ["Fe", "4c", 0.25, 0.25, 0.25], ["Co", "4b", 0.5, 0.5, 0.5], ["Si", "4d", 0.75, 0.75, 0.75]], "relaxed_in": "r²SCAN", "starting_structure": "a calculated one from the Open Quantum Materials Database"}, "values": {"unscreened_plasma_energy_of_free_electrons_eV": 5.7, "lowest_plasmon_eV": 19.77, "interband_onset_eV": null, "reflectance_percent": {"450 nm": 54, "550 nm": 57, "633 nm": 55, "650 nm": 54}, "permittivity_at_633_nm": {"ε1": 2.0, "ε2": 24}, "dip_in_reflectance": {"wavelength_nm": 410, "reflectance_percent": 48}, "interband_ε2": {"0.5 eV": 28, "0.75 eV": 14, "1 eV": 6.0, "1.25 eV": 24, "1.5 eV": 26, "2 eV": 23, "3 eV": 13, "5 eV": 7.1}, "colour_CIELAB": {"L*": 80, "a*": -3, "b*": 4, "C*": 5}, "sunlight_absorbed_by_an_opaque_piece_percent": 41, "daylight_through_a_10_nm_film_percent": 20, "absorption_of_a_small_sphere_in_water_um2_per_um3": {"400 to 700 nm": 15, "700 to 1350 nm": 6.1}, "mean_interband_ε2_from_800_to_2500_nm": 18}, "ground_state": {"method": "r²SCAN", "program": "dft", "energy_above_hull_meV_per_atom": 160, "magnetic_order": "ferromagnetic"}, "notes_on_the_results": {"notes": ["The mean ε₁ first rises through zero at 1.07 eV, but with an ε₂ of 9.7 that is too damped to count as a plasmon. The lowest zero that is sharp, or has little loss, is the plasmon at 19.77 eV.", "Up to 8 eV, the mean ε₂ of the transitions between bands has local peaks of 26 at 1.4 eV and 8.4 at 6.4 eV. It is already over 1 at 0.3 eV, the lowest energy that is looked at, so no onset is given. A clear window, in which it stays under 1 just above the plasmon, is looked for only where the plasmon lies under 5 eV.", "Between 0.5 and 5 eV, a small sphere of it in water absorbs with its most prominent peak at 3.64 eV, where its cross-section for each volume is 49 μm² per μm³ and ε is −2.1 + 7.7i. The sphere's plasmon needs ε₁ near −3.5 and a small ε₂.", "The remaining notes are on the crystal's structure and ground state.", "Another structure of this formula, one from OQMD in space group F-43m too but with its atoms arranged differently, lies 90 meV per atom below the crystal."]}, "run_times": {"this_property": ["r²SCAN single point with independent-particle optics (4 atoms, 17×17×17 k-mesh, 62 bands, k·p interpolation between the k-points, spin-polarised): 2.1 min on 4 vCPUs (Intel Xeon)."]}}